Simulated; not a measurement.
{"title": "CF₄ breaking its C–F bond, on bare Ni(100)", "sort": "an etchant's dissociation", "process": "chemical etching, by neutral molecules or atoms in a vacuum, with no ions, light or solvent", "equation": "the surface + CF₄(g) → CF₃ (on 3 Ni) + F (on 2 Ni)", "notation": "A star marks an atom that is bound to the rest of the solid, a dot a dangling bond, and (g) one molecule or atom in the gas.", "surface": "bare Ni(100).", "molecules": ["CF₄, carbon tetrafluoride"], "series": [{"series": "A molecule breaks one of its bonds on a bare surface (the surface: bare Ni(100))", "what_changes": "the etchant", "here": "CF₄"}, {"series": "A molecule breaks one of its bonds on a bare surface (the etchant: CF₄)", "what_changes": "the surface and its site", "here": "bare Ni(100)"}], "method": {"slab": "The slab was cut from the bulk crystal, with 4 atomic layers. The lowest 2 are held at the bulk's places. For this record DFT relaxed all but the 32 held atoms of the slab's 64 (Ni₆₄), in a periodic cell of 9.80 by 9.80 Å at 90° (0.96 nm²) that is 22.5 Å high.", "dft": "Plane-wave PAW DFT, with a cutoff of 570 eV (around which the plane waves fade out), a 3×3 mesh of k-points centred on Γ, Gaussian smearing of 0.2 eV and a dipole correction. Each gas is one molecule in a box, at the same cutoff. Structures were converged on r²SCAN+rVV10's own forces, to 0.03 eV/Å unless a doubt says otherwise, by our optimiser, in which a learned potential only chooses the next point. Each energy is then a single point with a search for lower electronic states, magnetic ones included. That search keeps the metal's magnetic order.", "search": "Paths were searched with the potential PET-MAD (PET-MAD-S 1.6, learned from r²SCAN without spin), with D3(BJ) added. From 3 choices of reacting atoms it relaxed 106 poses with the bonds half made, tried to climb from 22 of them to saddles, and drove the bonds from 10 other starts, and found 16 paths, repeats included. The choices were of these sorts: with only F drawn to Ni; with F drawn to Ni and C to Ni. 2 of the lowest paths were then tried in DFT. The record gives one that runs downhill from the gas if there is one, and otherwise the lowest, preferring those without side reactions. Each saddle has a negative curvature in DFT, and was followed down on both sides. A lower path, or another reaction altogether, may exist. Any barrier between the gas and the path's start wasn't searched for in DFT. Beside those counts, a second search from 33 new starts, with another learned potential, offered DFT no further path. The lowest product was sought from poses of the whole gas, and then by 395 relaxations in another learned potential, with the fragments set down at random sites or as in like cases' products. DFT relaxed 4 of the forms that those searches gave. The times that are listed leave out those searches' runs on the potentials.", "zero_point_terms": "They are harmonic, from the vibrations of 6 atoms at and around the reacting bonds, with all the others held.", "warnings": "The optimiser's points go through the program's interface for dynamics, which can warn of a trajectory's energy whenever the search jumps to an unrelated structure. A real change of electronic state at a given structure shows against its single point, and is then listed as a doubt."}, "known_errors": ["This sort of step hasn't been checked against measurements. Where 17 saddles from the same search were set against experiments, mostly for small molecules on silicon and metals, r²SCAN+rVV10's energy from the gas was off by 0.38 eV on average (70% of their mean size), and too low in 16. In a related check of 14 measured bonds of H, O, Cl and I atoms to metals, r²SCAN+rVV10 overbound by a mean 12% (28% in the four with a halogen), where RPBE erred by 5%.", "In a random 44 steps with a whole barrier, a harder search from another seed moved that by a mean 0.04 eV (3%), and lowered no highest saddle by over 0.05 eV, but in two it found only a barrier 0.3 or 0.5 eV (5 or 48%) higher. Of eight with a partial or stray path, it lowered one by 1.05 eV (75% of those barriers' mean). Of 11 with no barrier, it gave a saddle in one. ", "Energies are electronic ones, extrapolated to no smearing, with no zero-point, thermal or entropy terms and no spin–orbit coupling. They hold for this slab and coverage, and the slab's size wasn't varied for this case."], "reacting_bonds": {"mechanism_searched": "One C–F bond parts. The halves were drawn towards open atoms of the surface, but are free to end anywhere, or to part further.", "site_and_mechanism": "with only F drawn to Ni", "bonds_to_break": ["F66–C65"], "pairs_that_the_search_drew_together": ["Ni49–F66"]}, "outcome": "One saddle was found on the path.", "values": [{"quantity": "barrier", "definition": "The energy of the saddle less that of the path's start.", "eV": {"r²SCAN+rVV10": 1.39, "rev-vdW-DF2": 1.47, "RPBE": 1.64}, "agreement": "The slab's 2 methods with dispersion span 0.08 eV, or 6% of r²SCAN+rVV10's value.", "zero_point_term_to_add_eV": {"r²SCAN+rVV10": -0.09}}, {"quantity": "saddle's energy from the gas", "definition": "The energy of the saddle less that of the reactants apart. It's negative where the saddle lies below the gas's level.", "eV": {"r²SCAN+rVV10": 1.16, "rev-vdW-DF2": 1.34, "RPBE": 1.8}, "zero_point_term_to_add_eV": {"r²SCAN+rVV10": -0.08}}, {"quantity": "reverse barrier", "definition": "The energy of the saddle less that of the path's end.", "eV": {"r²SCAN+rVV10": 2.5, "rev-vdW-DF2": 1.9, "RPBE": 1.5}, "agreement": "The slab's 2 methods with dispersion span 0.60 eV, or 24% of r²SCAN+rVV10's value.", "zero_point_term_to_add_eV": {"r²SCAN+rVV10": 0.0}}, {"quantity": "largest rise", "definition": "Each method's own largest rise from one state to a later one, between the reactants and the products, among the states that it calculated. In r²SCAN+rVV10 it's from the path's start to the saddle.", "eV": {"r²SCAN+rVV10": 1.39, "rev-vdW-DF2": 1.47, "RPBE": 1.8}, "agreement": "The slab's 2 methods with dispersion span 0.08 eV, or 6% of r²SCAN+rVV10's value.", "zero_point_term_to_add_eV": {"r²SCAN+rVV10": -0.09}}, {"quantity": "adsorption energy", "definition": "The energy of the path's start less that of the reactants apart. It's negative where the gas binds, before it reacts. Only places near the reacting sites were searched.", "eV": {"r²SCAN+rVV10": -0.22, "rev-vdW-DF2": -0.13, "RPBE": 0.16}, "zero_point_term_to_add_eV": {"r²SCAN+rVV10": 0.01}}, {"quantity": "reaction energy", "definition": "The energy of the path's end less that of the reactants apart. It's negative where the step releases energy. The product is the minimum in which this path ends, and may not be the lowest.", "eV": {"r²SCAN+rVV10": -1.33, "rev-vdW-DF2": -0.57, "RPBE": 0.29}, "zero_point_term_to_add_eV": {"r²SCAN+rVV10": -0.08}}], "rate_constants": {"about": "log₁₀ of rates in s⁻¹ over one saddle at one site, by harmonic transition-state theory. Each takes its method's energies, and r²SCAN+rVV10's quantum vibrations of the atoms that the zero-point terms cover, with those under 50 cm⁻¹ raised to that. The spread is that of the methods with dispersion. It isn't the whole error, since tunnelling, other paths, anharmonic motion and the other atoms' entropy are left out. None is given where a barrier is too low for the theory, or from a molecule that the method binds by under 3kT. They haven't been checked against measurements, and aren't rates of growth or etching.", "tables": [{"of": "From the gas over the saddle. It's for a free site and an ideal gas at 1 Torr, and holds while adsorbed molecules mostly desorb again. None is given where they would mostly fill the site.", "rates": [{"celsius": 25, "log10_per_second": {"r²SCAN+rVV10": -16.1, "rev-vdW-DF2": -19.1, "RPBE": -26.8}, "spread_in_decades": 3.0}, {"celsius": 250, "log10_per_second": {"r²SCAN+rVV10": -7.5, "rev-vdW-DF2": -9.2, "RPBE": -13.6}, "spread_in_decades": 1.7}, {"celsius": 600, "log10_per_second": {"r²SCAN+rVV10": -2.7, "rev-vdW-DF2": -3.7, "RPBE": -6.4}, "spread_in_decades": 1.0}]}, {"of": "From the path's start over the saddle. The molecule can desorb instead, so this doesn't rank gases by how readily they react.", "rates": [{"celsius": 25, "log10_per_second": {"r²SCAN+rVV10": -9.6, "rev-vdW-DF2": -10.9, "RPBE": null}, "spread_in_decades": 1.3}, {"celsius": 250, "log10_per_second": {"r²SCAN+rVV10": 0.2, "rev-vdW-DF2": null, "RPBE": null}}]}, {"of": "Backwards from the path's end over the saddle.", "rates": [{"celsius": 25, "log10_per_second": {"r²SCAN+rVV10": -28.4, "rev-vdW-DF2": -18.3, "RPBE": -11.6}, "spread_in_decades": 10.1}, {"celsius": 250, "log10_per_second": {"r²SCAN+rVV10": -10.0, "rev-vdW-DF2": -4.3, "RPBE": -0.4}, "spread_in_decades": 5.7}, {"celsius": 600, "log10_per_second": {"r²SCAN+rVV10": -0.2, "rev-vdW-DF2": 3.2, "RPBE": 5.5}, "spread_in_decades": 3.4}]}]}, "notes": ["A separate search over sites and conformers found no product of this equation alone that lies more than 0.05 eV below this path's."], "states": {"about": "All of these are r²SCAN+rVV10's, unless a key names another method. An atom's number is its place in the cell, and a bonded neighbour is any atom within about 1.3 times the sum of the covalent radii, which at a saddle can be a mere contact. Energies count from the surface before the step, with any arriving gas far away. An imaginary wavenumber is from DFT's curvature along a direction that the optimiser's model gave, so its size is a lower limit. Stiff vibrations are the harmonic ones above 1300 cm⁻¹, of the atoms around the reacting bonds alone. Atoms' moments are Hirshfeld's. Where a molecule has no bound empty level, its LUMO is a state of its box. A d band's centre is taken from 10 eV below the Fermi level to 5 eV above. The dipole is the whole cell's, and is positive where its positive end is on top.", "in_order": [{"state": "the surface before the step", "is": "a minimum", "bonded_neighbours_Å": {"Ni49": "8 Ni at 2.41 to 2.45"}, "bader_charges_e": {"Ni49": -0.01}, "moments_muB": {"cell": 48.78, "Ni49": 0.77}, "work_function_eV": 5.03, "d_band_centres_from_the_fermi_level_eV": {"Ni49": -1.77}, "cell's_moment_by_method_muB": {"r²SCAN+rVV10": 48.8, "rev-vdW-DF2": 42.5, "RPBE": 43.7}, "dipole_e_Å": 0.0}, {"state": "the arriving gas", "is": "a molecule of CF₄", "lengths_Å": {"F66–C65": 1.32}, "bonded_neighbours_Å": {"C65": "F67 1.32, F66 1.32, F69 1.32, F68 1.32", "F66": "C65 1.32"}, "bader_charges_e": {"C65": 2.66, "F66": -0.66}, "homo_lumo_gap_eV": {"r²SCAN+rVV10": 10.81}}, {"state": "the path's start", "is": "a minimum", "energy_eV": -0.22, "lengths_Å": {"F66–C65": 1.33, "Ni49–F66": 3.7}, "bonded_neighbours_Å": {"Ni49": "8 Ni at 2.40 to 2.46", "C65": "F69 1.32, F66 1.33, F68 1.33, F67 1.33", "F66": "C65 1.33"}, "bader_charges_e": {"Ni49": 0.0, "C65": 2.65, "F66": -0.68, "sum over the atoms from the gas": -0.05}, "moments_muB": {"cell": 48.77, "Ni49": 0.78, "C65": 0.0, "F66": -0.01}, "work_function_eV": 4.88, "dipole_e_Å": 0.08}, {"state": "the saddle", "is": "a saddle", "energy_eV": 1.16, "lengths_Å": {"F66–C65": 1.94, "Ni49–F66": 2.02}, "imaginary_wavenumber_per_cm": 365, "stiff_vibrations_per_cm": [1302, 1314], "bonded_neighbours_Å": {"Ni49": "F66 2.02, 8 Ni at 2.40 to 2.58", "C65": "F69 1.30, F68 1.30, F67 1.30", "F66": "Ni49 2.02, Ni50 2.03"}, "bader_charges_e": {"Ni49": 0.23, "C65": 2.24, "F66": -0.66, "sum over the atoms from the gas": -0.4}, "moments_muB": {"cell": 48.56, "Ni49": 0.87, "C65": -0.31, "F66": 0.0}, "work_function_eV": 4.58, "dipole_e_Å": 0.24, "other_bonds_since_the_reactants": "Ni50–F66 formed"}, {"state": "the path's end", "is": "a minimum", "energy_eV": -1.33, "lengths_Å": {"F66–C65": 3.13, "Ni49–F66": 1.92}, "bonded_neighbours_Å": {"Ni49": "F66 1.92, 8 Ni at 2.40 to 2.58", "C65": "F68 1.32, F69 1.42, F67 1.44, Ni61 1.88", "F66": "Ni50 1.92, Ni49 1.92"}, "bader_charges_e": {"Ni49": 0.3, "C65": 1.45, "F66": -0.69, "sum over the atoms from the gas": -1.22}, "moments_muB": {"cell": 49.14, "Ni49": 0.9, "C65": 0.0, "F66": 0.06}, "work_function_eV": 5.41, "dipole_e_Å": -0.19, "other_bonds_since_the_reactants": "Ni50–F66, Ni57–F67, Ni61–C65 and Ni62–F69 formed"}]}, "structures": {"about": "Positions in Å of the reacting groups and the atoms that hold them, with the vacuum along +z. The minima and saddles are r²SCAN+rVV10's. The slab is periodic in its plane, so two bonded atoms may be printed a cell apart.", "the path's start": "Ni49 4.91 4.90 11.17; Ni50 4.90 7.35 11.16; Ni57 0.00 4.90 11.17; Ni61 2.45 4.90 11.17; Ni62 2.45 7.35 11.17; C65 3.39 6.43 14.74; F66 4.58 6.82 14.31; F67 2.46 7.27 14.31; F68 3.13 5.21 14.29; F69 3.39 6.42 16.06", "the saddle": "Ni49 4.91 4.83 11.27; Ni50 4.90 7.42 11.27; Ni57 0.00 4.90 11.16; Ni61 2.42 4.89 11.15; Ni62 2.42 7.36 11.15; C65 4.04 5.92 14.53; F66 4.96 6.12 12.83; F67 2.85 6.41 14.35; F68 4.03 4.64 14.76; F69 4.75 6.59 15.39", "the path's end": "Ni49 4.90 4.84 11.27; Ni50 4.92 7.42 11.27; Ni57 -0.04 4.90 11.28; Ni61 2.47 4.84 11.24; Ni62 2.42 7.40 11.26; C65 2.07 5.28 13.03; F66 5.07 6.13 12.68; F67 0.67 5.13 13.30; F68 2.67 4.67 14.04; F69 2.25 6.67 13.29"}, "run_times": ["search for the step's paths with the learned potential PET-MAD and D3(BJ) (69 atoms): 2,657 s on 16 vCPUs (AMD EPYC).", "starts for a second search with the learned potential PET-MAD and D3(BJ) (69 atoms): 377 s on 8 vCPUs (AMD EPYC).", "searches for saddles and their ends with a learned potential, and not DFT (69 atoms): 171 s on one shared H100.", "r²SCAN+rVV10 relaxation, with the learned potential PET-MAD choosing the steps, 7 runs (64 to 69 atoms): 1,792 to 4,248 s each on 16 vCPUs (AMD EPYC, AMD EPYC 9755, Intel Xeon, Intel Xeon 6975P-C).", "r²SCAN+rVV10 single point, with a search for lower electronic states, 10 runs (64 to 69 atoms): 1,192 to 3,410 s each on 16 vCPUs (AMD EPYC, AMD EPYC 9755, Intel Xeon, Intel Xeon 6975P-C).", "r²SCAN+rVV10 relaxation of a molecule in the DFT code, with the learned potential PET-MAD choosing the steps (5 atoms): 15 s on 8 vCPUs (AMD EPYC).", "r²SCAN+rVV10 single point of a molecule in the DFT code, with a search for lower electronic states (5 atoms): 16 s on 8 vCPUs (AMD EPYC).", "r²SCAN+rVV10 search for saddles and their ends in the DFT code, with the learned potential PET-MAD choosing the steps (69 atoms): 22,601 s on 16 vCPUs (AMD EPYC).", "rev-vdW-DF2 single point of a molecule in the DFT code, with a search for lower electronic states (5 atoms): 10 s on 8 vCPUs (AMD EPYC).", "RPBE single point of a molecule in the DFT code, with a search for lower electronic states (5 atoms): 5 s on 8 vCPUs (AMD EPYC).", "rev-vdW-DF2 single point, with a search for lower electronic states (64 atoms): 347 s on 16 vCPUs (Intel Xeon).", "RPBE single point, with a search for lower electronic states (64 atoms): 340 s on 16 vCPUs (Intel Xeon).", "rev-vdW-DF2 single points on 3 structures in the DFT code, with a search for lower electronic states (69 atoms): 1,326 s on 16 vCPUs (Intel Xeon).", "RPBE single points on 3 structures in the DFT code, with a search for lower electronic states (69 atoms): 683 s on 16 vCPUs (AMD EPYC).", "r²SCAN+rVV10 force constants by finite differences in the DFT code, 4 runs (64 to 69 atoms): 1,493 to 6,769 s each on 16 vCPUs (AMD EPYC, Intel Xeon).", "r²SCAN+rVV10 force constants by finite differences in the DFT code (5 atoms): 65 s on 8 vCPUs (AMD EPYC)."]}